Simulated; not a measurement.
{"property": "hyperfine couplings of a paramagnetic defect, as ESR and ENDOR would see them", "host": "α-Al₂O₃", "formula": "Al2O3", "defect": "Cl on a site of O next to F on a site of O", "symbol": "Cl_O–F_O", "charge": -1, "spin_S": "1/2", "method": "Every coupling is calculated by DFT, and not measured, in the plane-wave PAW program VASP 6.6.1 (a patched build), with the tensors as in Szász, Hornos, Marsman and Gali (Phys. Rev. B 88, 075202). Each is under its method's name: the screened hybrid HSE06; DD-PBE0, an unscreened hybrid with a share of 1/ε∞ = 0.322 of exact exchange (with ε∞ from r²SCAN in our DFT code); the meta-GGA r²SCAN; or the GGA PBEsol. With less exact exchange a trapped carrier tends to spread further. The cell has 190 sites, on r²SCAN's lattice from our DFT code, with the Γ point alone, a cutoff of 400 eV and the PAW files Al_GW, Cl_GW, F and O. The starting structure and the spin came from an earlier search over sites, shapes and spins, in r²SCAN and HSE06 in our DFT code. HSE06 relaxed it at that spin, aiming at forces under 0.05 eV/Å. Each method was then made self-consistent at that one structure and spin, from HSE06's orbitals. The contact term includes VASP's perturbative term for the core's polarisation at F and O, which VASP finds with a GGA's potential in every method. It leaves out the frozen core's polarisation at Al and Cl. The calculation is scalar-relativistic, with no spin–orbit coupling, and so has no g shift and no orbital term. It has no vibrations either. Nuclear spins, moments and abundances are from EasySpin's table, after Stone (IAEA INDC(NDS)-0658 and 0650).", "lab_check": "For nuclei other than transition-metal guests' own, the method passed its check against 73 measured couplings of 45 centres: HSE06's median error in a coupling's size was 7%, with 65 within 30%. DD-PBE0's was 7%, r²SCAN's 10% and PBEsol's 19%. HSE06's median error in 16 measured quadrupole couplings' sizes was 8%, and 58 of 71 centres had the point group of their source's model. Signs weren't checked, and many of the measured values were read from abstracts or from others' tables. Another 8 measured centres have no finished calculation.", "known_error": "In tests in HSE06 on a few centres, the largest coupling of the atom with the most spin changed by up to 7% in a cell twice as large (5 centres, in SiC, AlN, Si₃N₄ and HfO₂), by up to 3% with a higher cutoff and finer grids (9 centres), and by under 1% when relaxed further (10). In the first two of those tests, weaker couplings changed by up to 11% and 6%. All of those were at the Γ point. For five more centres in smaller cells of InGaZnO₄, In₂O₃ and ZnO, three of them at a mean-value point, the higher cutoff and finer grids changed none by over 4%. In narrower gaps the spin reaches further, and the errors are larger: for Se⁺ in Si, in PBEsol, 512 sites on a mesh changed the nearest Si's coupling by about 20%, and a weaker one by over a factor of two. Each PAW file was tested on a few small radicals or free ions, against all-electron X2C in PySCF in the same functional, with the coupling's operator by our own code. Each isotope below has VASP's error in a for the worst test with s-like spin, and for the worst with pure p or d spin, whose a comes from polarisation alone, where there was such a test. Those errors are percentages of the all-electron HSE06 value, and a positive one lies on the side away from zero. With p or d spin, much of r²SCAN's and PBEsol's difference from HSE06 in a is this error in the core's treatment, so b and the atoms' spins compare the functionals more fairly. The field gradients weren't tested in that way. Quadrupole couplings of B, Zn, Ga, Ge and In may be somewhat off. Searching 61 defects again, with three times the random moves, found a lower state at 7 of their 183 stable charges (4%).", "definitions": "Couplings are for H = S·A·I, with the state's whole spin S, and include the sign of the isotope's magnetic moment. The isotropic part a is the contact term. The axial part b is half of the dipolar principal value of largest size, so an axial tensor has a + 2b along its axis and a − b across it. At g = 2, 28.0 MHz splits a line by 1 mT. Vzz is the electric field gradient's principal value of largest size, and η is |Vxx − Vyy|/|Vzz|. In the methods other than HSE06, b and Vzz are from the principal values whose axes lie nearest to HSE06's. An atom's spin is the net spin, in electrons, of all the space that is nearer to it than to any other atom, so a vacancy's is shared among its neighbours. The parts by angular momentum are those within its PAW sphere, which misses much of a diffuse orbital and can take in some of a neighbour's. Places are in Å from the defect's middle. They and the axes are in the Cartesian frame of the primitive cell below. A small v is a vacancy.", "notes": ["In the search this charge was never the lowest, at any Fermi level in the gap, so it would be seen only out of equilibrium, as after light or irradiation.", "A list of an atom's neighbours stops at twelve, so more can lie within its range of lengths.", "The quadrupole coupling of Al may be somewhat too small, through its PAW file."], "structure_in_HSE06": {"in_words": "One Cl lies on a 4-fold site of O, with 4 Al at 2.20 to 2.43 Å, 1 F at 2.37 Å and 7 O at 2.69 to 2.85 Å. One Al lies between the sites, with 1 F at 1.80 Å, 2 O at 1.87 to 1.94 Å and 1 Cl at 2.43 Å. One F lies between the sites, with 3 Al at 1.80 to 2.03 Å and 2 O at 2.06 to 2.17 Å. A 6-fold site of Al is empty, 1.70 Å from the Cl, 1.00 Å from the Al and 2.17 Å from the F. A 4-fold site of O is empty, 2.70 Å from the Cl, 1.10 Å from the Al and 1.46 Å from the F. The two empty sites are 1.86 Å apart. A host's atom between the sites, with an empty site beside it, has sometimes just swung aside, with its bonds whole.", "atoms_as_element_x_y_z_spin": ["Cl 1.61 0.50 0.10 0.02", "Al -0.75 0.05 0.46 0.26", "F -0.22 -0.19 -1.25 0.05", "O -1.48 0.57 2.10 0.01", "O -1.00 1.89 -0.09 0.01", "Al 0.02 0.49 -3.01 0.00", "Al 0.07 -2.19 -1.41 0.01", "Al 0.07 -2.13 1.33 0.15", "O 1.21 -1.03 -2.46 0.00", "Al -2.56 -0.83 -0.92 0.25", "O 0.85 1.91 2.26 0.00", "O -1.83 0.59 -2.47 0.01", "Al 2.42 2.04 1.43 0.00", "Al 2.58 -1.05 -1.14 0.00", "O 0.82 -0.80 2.34 0.05", "Al 2.50 1.98 -1.45 0.00", "O -0.69 -3.44 -0.10 0.00", "O -1.62 -2.04 -2.24 0.01", "Al 0.10 0.57 3.34 0.00"]}, "spin_on_all_atoms_by_element": {"HSE06": {"Al": 0.69, "Cl": 0.02, "F": 0.05, "O": 0.24}, "DD-PBE0": {"Al": 0.69, "Cl": 0.02, "F": 0.05, "O": 0.24}, "r²SCAN": {"Al": 0.69, "Cl": 0.02, "F": 0.05, "O": 0.24}, "PBEsol": {"Al": 0.66, "Cl": 0.03, "F": 0.05, "O": 0.26}}, "isotopes": {"¹⁹F": {"I": "1/2", "γ/2π_MHz/T": 40.078, "natural_abundance_percent": 100.0, "tests_on_radicals": {"with s-like spin": {"all_electron_a_in_HSE06_MHz": 999, "VASP's_error_percent": {"HSE06": -1, "r²SCAN": 7, "PBEsol": 0}}, "with pure p spin": {"all_electron_a_in_HSE06_MHz": 153, "VASP's_error_percent": {"HSE06": 32, "r²SCAN": 205, "PBEsol": 59}}, "VASP's_error_in_b_in_HSE06_percent": 1}}, "²⁷Al": {"I": "5/2", "γ/2π_MHz/T": 11.103, "Q_barn": 0.1466, "natural_abundance_percent": 100.0, "tests_on_radicals": {"with s-like spin": {"all_electron_a_in_HSE06_MHz": 640, "VASP's_error_percent": {"HSE06": -1, "r²SCAN": -5, "PBEsol": 0}}, "with pure p spin": {"all_electron_a_in_HSE06_MHz": -118, "VASP's_error_percent": {"HSE06": 4, "r²SCAN": 11, "PBEsol": -4}}, "VASP's_error_in_b_in_HSE06_percent": 0}}, "³⁵Cl": {"I": "3/2", "γ/2π_MHz/T": 4.177, "Q_barn": -0.0817, "natural_abundance_percent": 75.78, "tests_on_radicals": {"with s-like spin": {"all_electron_a_in_HSE06_MHz": 75.1, "VASP's_error_percent": {"HSE06": 2, "r²SCAN": -10, "PBEsol": 9}}, "with pure p spin": {"all_electron_a_in_HSE06_MHz": -17.0, "VASP's_error_percent": {"HSE06": -28, "r²SCAN": 82, "PBEsol": -97}}, "VASP's_error_in_b_in_HSE06_percent": 0}}, "¹⁷O": {"I": "5/2", "γ/2π_MHz/T": -5.774, "Q_barn": -0.0256, "natural_abundance_percent": 0.038, "tests_on_radicals": {"with s-like spin": {"all_electron_a_in_HSE06_MHz": -275, "VASP's_error_percent": {"HSE06": 3, "r²SCAN": 15, "PBEsol": 6}}, "with pure p spin": {"all_electron_a_in_HSE06_MHz": -58.8, "VASP's_error_percent": {"HSE06": 5, "r²SCAN": 69, "PBEsol": 19}}, "VASP's_error_in_b_in_HSE06_percent": 2}}}, "about_the_shells": "No symmetry was imposed on the runs. The approximate point group has those of the crystal's operations that keep the nearby atoms within 0.07 Å (0.2 Å in a flexible network, if its bonds match), and the main spins and their couplings within 15%, in HSE06 or on a mesh if one was run. Spins and tensors are averaged over it, since the supercell and its k-point often have less symmetry than the defect. Where they split like nuclei by more than that, the group found is too low. A shell is the nuclei of one element that lie about as far from the defect's middle and whose principal values match within about 5% of the largest, by symmetry or by chance. Its values are their mean, and its place, neighbours and axis are those of one of them. Only the defect's own atoms, those with the most spin and the most strongly coupled are given, and none that lies nearly as close to the defect's image in the next cell. The values are for one frozen structure, whose spin can be gathered on fewer atoms than ESR finds. A real centre that hops or tunnels between like distortions shows their average, and one on another of the host's sites may differ.", "approximate_point_group": "C1", "shells": [{"nucleus": "¹⁹F", "count": 1, "role": "the defect's own", "place_Å": "-0.22 -0.19 -1.25", "from_the_nearest_atom_with_the_most_spin_Å": 1.8, "neighbours": "3 Al at 1.80 to 2.03 Å and 1 O at 2.06 Å", "spin_on_each_atom": {"HSE06": 0.048, "DD-PBE0": 0.048, "r²SCAN": 0.048, "PBEsol": 0.049}, "spin_in_its_sphere_in_HSE06": {"p": 0.021}, "isotropic_a_MHz": {"HSE06": 8.07, "DD-PBE0": 9.99, "r²SCAN": 39.3, "PBEsol": -5.49}, "core's_part_of_a_in_HSE06_MHz": -36.9, "axial_b_MHz": {"HSE06": 56.4, "DD-PBE0": 56.9, "r²SCAN": 56.5, "PBEsol": 55.6}, "principal_values_in_HSE06_MHz": [121, -55.9, -40.8], "axis_of_b_in_HSE06": "0.96 -0.26 -0.03"}, {"nucleus": "²⁷Al", "count": 1, "role": "the defect's own and the one with the most spin in HSE06", "place_Å": "-0.75 0.05 0.46", "neighbours": "1 F at 1.80 Å, 2 O at 1.87 to 1.94 Å and 1 Cl at 2.43 Å", "spin_on_each_atom": {"HSE06": 0.256, "DD-PBE0": 0.257, "r²SCAN": 0.26, "PBEsol": 0.248}, "spin_in_its_sphere_in_HSE06": {"s": 0.003, "p": 0.109, "d": 0.023}, "isotropic_a_MHz": {"r²SCAN": 49.7}, "axial_b_MHz": {"HSE06": 45.2, "DD-PBE0": 45.5, "r²SCAN": 45.3, "PBEsol": 43.5}, "principal_values_in_HSE06_MHz": [95.4, -42.2, -38.2], "axis_of_b_in_HSE06": "0.89 -0.21 0.41", "quadrupole_coupling_eQVzz/h_MHz": {"HSE06": -8.02, "DD-PBE0": -8.31, "r²SCAN": -7.93, "PBEsol": -6.78}, "η_in_HSE06": 0.67}, {"nucleus": "³⁵Cl", "count": 1, "role": "the defect's own", "place_Å": "1.61 0.50 0.10", "from_the_nearest_atom_with_the_most_spin_Å": 2.43, "neighbours": "4 Al at 2.20 to 2.43 Å and 1 F at 2.37 Å", "spin_on_each_atom": {"HSE06": 0.023, "DD-PBE0": 0.022, "r²SCAN": 0.024, "PBEsol": 0.025}, "spin_in_its_sphere_in_HSE06": {"s": 0.002, "p": 0.005, "d": 0.006}, "isotropic_a_MHz": {"HSE06": 20.0, "DD-PBE0": 20.2, "r²SCAN": 20.8, "PBEsol": 18.8}, "axial_b_MHz": {"HSE06": 1.47, "DD-PBE0": 1.5, "r²SCAN": 1.44, "PBEsol": 1.47}, "principal_values_in_HSE06_MHz": [22.9, 18.7, 18.4], "axis_of_b_in_HSE06": "0.92 0.32 -0.24", "quadrupole_coupling_eQVzz/h_MHz": {"HSE06": 15.4, "DD-PBE0": 15.4, "r²SCAN": 15.2, "PBEsol": 15.2}, "η_in_HSE06": 0.5}, {"nucleus": "²⁷Al", "count": 1, "place_Å": "-2.56 -0.83 -0.92", "from_the_nearest_atom_with_the_most_spin_Å": 2.44, "neighbours": "5 O at 1.83 to 2.23 Å", "spin_on_each_atom": {"HSE06": 0.252, "DD-PBE0": 0.255, "r²SCAN": 0.254, "PBEsol": 0.236}, "spin_in_its_sphere_in_HSE06": {"s": 0.084, "p": 0.065, "d": 0.013}, "isotropic_a_MHz": {"HSE06": 798, "DD-PBE0": 806, "r²SCAN": 781, "PBEsol": 766}, "axial_b_MHz": {"HSE06": 27.7, "DD-PBE0": 28.4, "r²SCAN": 28.3, "PBEsol": 24.4}, "principal_values_in_HSE06_MHz": [854, 771, 770], "axis_of_b_in_HSE06": "0.82 0.27 0.51", "quadrupole_coupling_eQVzz/h_MHz": {"HSE06": -15.3, "DD-PBE0": -15.6, "r²SCAN": -15.4, "PBEsol": -14.0}, "η_in_HSE06": 0.32}, {"nucleus": "²⁷Al", "count": 1, "place_Å": "0.07 -2.13 1.33", "from_the_nearest_atom_with_the_most_spin_Å": 2.48, "neighbours": "5 O at 1.83 to 2.14 Å", "spin_on_each_atom": {"HSE06": 0.153, "DD-PBE0": 0.155, "r²SCAN": 0.153, "PBEsol": 0.143}, "spin_in_its_sphere_in_HSE06": {"s": 0.044, "p": 0.038, "d": 0.01}, "isotropic_a_MHz": {"HSE06": 412, "DD-PBE0": 417, "r²SCAN": 400, "PBEsol": 394}, "axial_b_MHz": {"HSE06": 16.8, "DD-PBE0": 17.2, "r²SCAN": 16.9, "PBEsol": 14.8}, "principal_values_in_HSE06_MHz": [446, 396, 395], "axis_of_b_in_HSE06": "-0.22 0.69 -0.69", "quadrupole_coupling_eQVzz/h_MHz": {"HSE06": -13.2, "DD-PBE0": -13.4, "r²SCAN": -13.2, "PBEsol": -11.9}, "η_in_HSE06": 0.6}, {"nucleus": "¹⁷O", "count": 1, "place_Å": "-3.25 0.77 -0.13", "from_the_nearest_atom_with_the_most_spin_Å": 2.67, "neighbours": "4 Al at 1.79 to 2.02 Å", "spin_on_each_atom": {"HSE06": 0.079, "DD-PBE0": 0.08, "r²SCAN": 0.081, "PBEsol": 0.079}, "spin_in_its_sphere_in_HSE06": {"s": 0.01, "p": 0.049}, "isotropic_a_MHz": {"HSE06": -93.8, "DD-PBE0": -95.1, "r²SCAN": -98.0, "PBEsol": -90.0}, "core's_part_of_a_in_HSE06_MHz": 7.34, "axial_b_MHz": {"HSE06": -10.7, "DD-PBE0": -10.8, "r²SCAN": -11.0, "PBEsol": -10.2}, "principal_values_in_HSE06_MHz": [-115, -83.3, -82.9], "axis_of_b_in_HSE06": "0.74 -0.67 0.04", "quadrupole_coupling_eQVzz/h_MHz": {"HSE06": 2.52, "DD-PBE0": 2.55, "r²SCAN": 2.41, "PBEsol": 2.3}, "η_in_HSE06": 0.28}, {"nucleus": "¹⁷O", "count": 1, "place_Å": "0.82 -0.80 2.34", "from_the_nearest_atom_with_the_most_spin_Å": 2.6, "neighbours": "3 Al at 1.76 to 1.85 Å", "spin_on_each_atom": {"HSE06": 0.048, "DD-PBE0": 0.048, "r²SCAN": 0.049, "PBEsol": 0.048}, "spin_in_its_sphere_in_HSE06": {"s": 0.007, "p": 0.03}, "isotropic_a_MHz": {"HSE06": -60.3, "DD-PBE0": -61.2, "r²SCAN": -63.7, "PBEsol": -56.7}, "core's_part_of_a_in_HSE06_MHz": 4.32, "axial_b_MHz": {"HSE06": -6.53, "DD-PBE0": -6.55, "r²SCAN": -6.84, "PBEsol": -6.45}, "principal_values_in_HSE06_MHz": [-73.3, -53.8, -53.7], "axis_of_b_in_HSE06": "0.48 0.07 0.87", "quadrupole_coupling_eQVzz/h_MHz": {"HSE06": 3.45, "DD-PBE0": 3.48, "r²SCAN": 3.33, "PBEsol": 3.18}, "η_in_HSE06": 0.24}, {"nucleus": "¹⁷O", "count": 1, "place_Å": "1.58 -2.26 -0.18", "from_the_nearest_atom_with_the_most_spin_Å": 3.34, "neighbours": "4 Al at 1.83 to 2.14 Å", "spin_on_each_atom": {"HSE06": 0.034, "DD-PBE0": 0.034, "r²SCAN": 0.034, "PBEsol": 0.033}, "spin_in_its_sphere_in_HSE06": {"s": 0.004, "p": 0.017}, "isotropic_a_MHz": {"HSE06": -38.8, "DD-PBE0": -38.9, "r²SCAN": -41.2, "PBEsol": -38.3}, "core's_part_of_a_in_HSE06_MHz": 2.45, "axial_b_MHz": {"HSE06": -3.94, "DD-PBE0": -3.99, "r²SCAN": -4.02, "PBEsol": -3.74}, "principal_values_in_HSE06_MHz": [-46.6, -34.9, -34.7], "axis_of_b_in_HSE06": "0.83 -0.42 -0.36", "quadrupole_coupling_eQVzz/h_MHz": {"HSE06": 2.98, "DD-PBE0": 2.99, "r²SCAN": 2.89, "PBEsol": 2.79}, "η_in_HSE06": 0.47}], "agreement_between_methods": {"about": "Each is against HSE06. The overlap is 1 − Σ|s − s′|/Σ(|s| + |s′|) over all atoms, and is 1 where their spins are the same. The counts and the mean are over the shells above that have a principal value of 5 MHz or more in HSE06, and the mean is of the changes' sizes, in the principal value whose axis lies nearest to that of HSE06's largest.", "DD-PBE0": {"overlap_of_the_atoms'_spins": 0.99, "shells_with_the_same_sign_of_a": "8 of 8", "same_strongest_shell": true, "mean_change_in_the_largest_principal_value_percent": 2}, "r²SCAN": {"overlap_of_the_atoms'_spins": 0.99, "shells_with_the_same_sign_of_a": "8 of 8", "same_strongest_shell": true, "mean_change_in_the_largest_principal_value_percent": 12}, "PBEsol": {"overlap_of_the_atoms'_spins": 0.97, "shells_with_the_same_sign_of_a": "7 of 8", "same_strongest_shell": true, "mean_change_in_the_largest_principal_value_percent": 6}}, "host_crystal": {"space_group": "R-3c", "primitive_cell_Å": ["-4.7596 0.0000 0.0000", "2.3798 -4.1219 0.0000", "-2.3798 1.3740 4.3321"], "supercell_matrix": [[-2, -3, -1], [0, 2, -1], [3, 0, -1]], "nearest_image_Å": 12.7}, "run_times": ["a rough start in PBEsol or PBEsol+U, an HSE06 relaxation, and the couplings in HSE06 and then in the three other methods, in VASP (190 atoms): 4,420 s on 16 vCPUs (AMD EPYC)."]}